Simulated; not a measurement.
{"formula": "BiPaV2O8", "space_group": "I-4m2", "property": "band gap", "method": {"name": "HSE06, without phonons or spin–orbit coupling", "program": "dft", "known_error": "In our tests on seven magnetic oxides of Ti or V, HSE06's gap was 0.9 to 2.2 eV wider than the measured one."}, "notes": ["Spin–orbit coupling, which is left out, may narrow this gap, as it does those of UO₃'s forms by 0.4 to 1.0 eV (Wei et al., 2025).", "Without it, HSE06's gaps for four of those are 0.3 to 1.3 eV wider than the measured ones.", "HSE06 can hold up moments and open a false gap in a compound that is really a metal, as many with one d electron or a mixed valence are.", "HSE06 with spin–orbit coupling isn't set up here for magnets.", "Coordinates of k are in the reciprocal axes of the conventional cell.", "The remaining notes are on the crystal's structure and ground state.", "Few compounds of Pa have been made, so a missing competing phase is likelier than usual.", "Without a U, r²SCAN can turn an insulating oxide or halide with moments into a metal.", "r²SCAN can give a metal moments that are too large, or that the real one lacks, and can choose the wrong order."], "caution": "The crystal's structure or ground state is in some doubt; see the notes after the results.", "structure": {"cell": {"a": 7.145, "c": 6.559}, "sites": [["Bi", "2a", 0, 0, 0], ["Pa", "2c", 0, 0.5, 0.25], ["V", "2b", 0, 0, 0.5], ["V", "2d", 0, 0.5, 0.75], ["O", "8i", 0.1982, 0, 0.6829], ["O", "8i", 0.3209, 0, 0.0775]], "relaxed_in": "r²SCAN", "starting_structure": "a calculated one from the Alexandria database"}, "values": {"band_gap_eV": 1.1, "gap_type": "direct", "valence_top_at": "zone-boundary point k = (0.5, 0.5, 0)", "conduction_bottom_at": "zone-boundary point k = (0.5, 0.5, 0)", "least_direct_gap_eV": 1.1, "band_gap_with_spin_orbit_eV": null}, "ground_state": {"method": "r²SCAN", "program": "dft", "energy_above_hull_meV_per_atom": 82, "band_gap_eV": 0.0, "band_gap_with_spin_orbit_eV": 0.0, "magnetic_order": "ferromagnetic", "kind_of_order_is_decided_in_this_method": false}, "notes_on_the_results": {"notes": ["Both edges belong to the majority spin.", "The structure was relaxed as a metal's, since r²SCAN leaves it no gap.", "The remaining notes are on the crystal's structure and ground state.", "The magnetic order is undecided, since the lowest states are too close to rank with confidence.", "The gap depends on the order: in r²SCAN and on the same k-points, another state, with opposed spins and no net moment, has a gap of 0.30 eV."]}, "run_times": {"this_property": ["HSE06 single point with band energies (12 atoms, 5×5×5 k-mesh, bands at 9 k-points, spin-polarised): 5.5 min on 16 vCPUs (Intel Xeon)."]}}